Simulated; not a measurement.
{"formula": "GaTaO4", "space_group": "Pbcn", "property": "electric field gradients and quadrupole couplings", "method": {"name": "r²SCAN", "program": "dft", "known_error": "In our tests on 74 crystals, 83 quadrupole couplings of various elements lay typically 10% from the measured ones, and within 25% four times in five, though small ones can be far off."}, "notes": ["The gradients are for atoms at rest. Vzz is the tensor's principal value of largest size. A coupling is the size of eQVzz/h, for the isotope's tabulated quadrupole moment Q (Stone, IAEA, INDC(NDS)-0833, 2021). A site's number counts its element's sites in the structure's order.", "Spin–orbit coupling is left out, which can move the gradients at and beside Ta. In our tests it moved some heavy elements' by next to nothing, and Bi's in Bi₂Se₃ by over half.", "The remaining notes are on the crystal's structure and ground state.", "In a wide-gap oxide of Ti, V, Nb, Ta, Mo or W, the gap in r²SCAN is typically 0 to 15% below the measured edge of absorption, by our tests."], "caution": "The crystal's structure or ground state is in some doubt; see the notes after the results.", "structure": {"cell": {"a": 4.504, "b": 11.585, "c": 4.851}, "sites": [["Ga", "4c", 0, 0.0667, 0.25], ["Ta", "4c", 0, 0.3297, 0.25], ["O", "8d", 0.2298, 0.191, 0.0752], ["O", "8d", 0.2411, 0.0599, 0.5819]], "relaxed_in": "r²SCAN", "starting_structure": "a guess, made by putting other elements into another crystal's structure, and relaxing or resizing it with learned potentials"}, "values": {"sites": {"Ga": {"Vzz_1e21_V_per_m2": -1.96, "asymmetry": 0.73, "Vzz_axis": "towards a neighbouring O", "isotope": "69Ga", "quadrupole_coupling_size_MHz": 8.09, "highest_NQR_line_MHz": 4.39}, "Ta": {"Vzz_1e21_V_per_m2": -8.67, "asymmetry": 0.58, "isotope": "181Ta", "quadrupole_coupling_size_MHz": 664, "highest_NQR_line_MHz": 137}, "O1": {"Vzz_1e21_V_per_m2": -5.33, "asymmetry": 0.62, "isotope": "17O", "quadrupole_coupling_size_MHz": 3.3, "highest_NQR_line_MHz": 0.929}, "O2": {"Vzz_1e21_V_per_m2": -5.21, "asymmetry": 0.04, "isotope": "17O", "quadrupole_coupling_size_MHz": 3.23, "highest_NQR_line_MHz": 0.968}}}, "ground_state": {"method": "r²SCAN", "program": "dft", "energy_above_hull_meV_per_atom": 18, "magnetic_order": "none"}, "notes_on_the_results": {"notes": ["By Löwdin's projections, Ga's p orbital along the axis of Vzz holds 0.44 electrons, and the two across it 0.44 each on average. These counts move charge from anions to cations, so they compare only between sites with like neighbours, and to about 0.03 electron. In our tests an imbalance of under 0.2 electron followed the gradient poorly.", "The remaining notes are on the crystal's structure and ground state.", "The crystal lies 18 meV per atom above another structure of this formula, one built by analogy with a form of InTaO₄, in space group P2/c."]}, "run_times": {"this_property": ["r²SCAN single point with electric field gradients (24 atoms, 168 k-points): 10 s on 16 vCPUs (AMD EPYC).", "r²SCAN single point (24 atoms, 168 k-points): 11 s on 16 vCPUs (AMD EPYC).", "Together these used 5.6 vCPU-minutes."]}}